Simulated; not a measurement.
{"material": "Fm-3m Pt(111) on P-6m2 WN(0001)", "family": "joints between two conductors", "design": {"substrate": "WN", "film": "Pt", "fit": 1}, "method": "One abrupt interface between two stoichiometric slabs in vacuum, at 0 K, with the film strained to the substrate. Indices are on the axes of each space group's standard setting. Each crystal was relaxed beforehand in r²SCAN+rVV10 in VASP. The learned potential PET-MAD ranked its faces and endings, and with D3 chose the arrangement, and but for magnetic metals and some other magnets set the film's thinning and inner displacements and each slab's far face, which DFT holds as they are. r²SCAN+rVV10 in our DFT code (PAW, 480 eV, dipole correction) relaxed up to 6 Å on each side of the interface, and the same atoms of each slab alone, for up to three pairs of endings. The values are those of the pair with the highest work of separation less the cost of its two cuts, which is the potential's less what the bare slabs gain in DFT.", "check_against_measurements": {"summary": "The works were compared with published values for 30 pairs. The 6 pairs of solid elements, whose values rest on estimated surface energies, were 0.27 J/m² off (root mean square), but the 24 of a metal on a carbide, nitride or boride, mostly measured as liquid drops and then raised by 28% (the median by which the solid metals' calculated surface energies exceed their liquids' measured surface tensions), were 1.3 J/m² too high on average, and their differences hardly beat predicting none (1.15 against 1.26 J/m²). The work functions of 41 faces, nearly all of elements, were 0.31 eV off, and 0.11 eV too low on average. Works between other compounds, and the distance, are unchecked. About a fifth of the library was added after this comparison: most of its magnets, ordered alloys and semimetals, every crystal of over 24 atoms, and those with Pr, Nd or a noble gas.", "properties": {"work of separation": {"bar": "missed, with an error in a change of 1.18 J/m², against a bar of 0.45 and 1.44 for predicting no change", "least_change_taken_as_resolved": "1.45 J/m²"}, "contact potential": {"bar": "missed, with an error in a change of 0.41 eV, against a bar of 0.30 and 0.82 for predicting no change", "least_change_taken_as_resolved": "0.45 eV"}}}, "warnings": ["Nothing tests how far the two crystals would react in time, or whether this interface could be grown. Other faces, endings or oxygen contents can give very different values."], "substrate": {"formula": "WN", "space_group": "P-6m2", "lattice_lengths_A": [2.845, 2.845, 2.888], "face": "(0001)", "cells_in_the_ending": 1, "outer_planes_before_relaxing": "W, N at 1.4 Å, W at 2.9 Å", "on_the_relaxed_bare_face": "each element's outermost atom lies at a depth of 0.0 Å for W and 1.4 Å for N", "bare_work_function_eV": 5.29}, "film": {"formula": "Pt", "space_group": "Fm-3m", "lattice_lengths_A": [3.935, 3.935, 3.935], "face": "(111)", "cells_in_the_ending": 1, "outer_planes_before_relaxing": "Pt, Pt at 2.3 Å", "note": "The lattice lengths are the unstrained crystal's, and the bare levels the strained film's.", "bare_work_function_eV": 5.77}, "fit": "1 cell of Pt(111) on 1 of WN(0001), with [1-10] along [11-20], in 7.0 Å² and 14 atoms; the film is strained by +2.2% and +2.2% in the plane and −2.7% along its normal", "values": {"work_of_separation_J_per_m2": 7.14, "shortest_distance_across_A": 2.67, "contact_potential_eV": 0.48}, "standard_errors": {}, "definitions": {"work_of_separation_J_per_m2": "The energy to part the interface into two relaxed slabs, with the film still strained.", "shortest_distance_across_A": "The shortest distance between an atom of the substrate and one of the film.", "contact_potential_eV": "The film's work function less the substrate's, on the bare faces that join."}, "search": ["the learned potential PET-MAD, with D3's dispersion, relaxed 32 placings of 2 pairs of endings, and has a work of separation of 6.59 J/m² for this one", "WN ends, before relaxing and in one cell of its face, in W, N at 1.4 Å, W at 2.9 Å"], "other_endings": [], "bonding": "shortest distance across 2.67 Å (Pt–W, the film's atom first); contacts within 1.17 times their covalent radii and 0.7 Å of both atoms' shortest: Pt–W 42.8 per nm² at 2.67 Å", "structure": {"cell_A": [[2.845, 0.0, 0.0], [-1.422, 2.464, 0.0], [0.0, 0.0, 36.0]], "symbols": "N W N W N W N W Pt Pt Pt Pt Pt Pt", "substrate_atoms": 8, "positions_from_the_learned_potential_A": [[0.01, 1.65, 6.51], [0.01, 0.0, 7.64], [0.0, 1.64, 9.18], [0.0, 0.0, 10.55], [-0.0, 1.64, 11.97], [1.41, 2.45, 13.42], [-0.01, 1.63, 14.81], [1.41, 2.45, 16.27], [1.41, 2.45, 29.49], [1.41, 0.8, 27.27], [-0.01, 1.62, 25.08], [1.41, 2.44, 22.89], [1.41, 0.8, 20.66], [-0.01, 1.63, 18.38]], "relaxed_positions_A": [[0.01, 1.65, 6.51], [0.01, 0.0, 7.64], [0.0, 1.64, 9.18], [0.0, 0.0, 10.55], [-0.0, 1.64, 11.99], [1.42, 2.46, 13.43], [0.0, 1.64, 14.84], [1.42, 2.46, 16.28], [1.44, 2.45, 29.5], [1.44, 0.8, 27.28], [0.01, 1.62, 25.09], [1.41, 2.45, 22.9], [1.41, 0.81, 20.68], [0.0, 1.64, 18.38]], "largest_force_eV_per_A": 0.032}, "run_times": ["structure search with the learned potential PET-MAD and D3 (14 atoms): 77 s on 16 vCPUs (AMD EPYC).", "r²SCAN+rVV10 relaxation of a slab in our DFT code, 3 runs (6 to 14 atoms): 17 to 26 s each on 16 vCPUs (AMD EPYC, Intel Xeon).", "r²SCAN+rVV10 single point of a slab in our DFT code, 3 runs (6 to 14 atoms): 6 to 18 s each on 16 vCPUs (AMD EPYC)."]}